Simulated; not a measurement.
{"formula": "BaSe3", "space_group": "P2_12_12", "property": "band gap under pressure", "method": {"name": "r²SCAN+rVV10, from cells of slightly less and more volume with the shape and atoms relaxed, at 0 K", "program": "dft", "known_error": "In our tests of r²SCAN on nine mostly stiff crystals without moments, the gap's dE/d ln V was on average 1.0 eV from the measured one and its dE/dP 7 meV per GPa, though a soft crystal's error per GPa can be many times that."}, "caution": "Some of these results are doubtful; see the notes after them.", "structure": {"cell": {"a": 8.625, "b": 10.476, "c": 5.327}, "sites": [["Ba", "2a", 0, 0, -0.0057], ["Ba", "2b", 0, 0.5, 0.0068], ["Se", "4c", 0.1711, 0.7814, 0.4207], ["Se", "4c", 0.2479, 0.7496, 0.9941], ["Se", "4c", 0.2421, 0.0021, 0.4829]], "relaxed_in": "r²SCAN+rVV10", "starting_structure": "a guess, made by putting other elements into another crystal's structure, and relaxing or resizing it with learned potentials"}, "values": {"gap_slope_with_pressure_meV_per_GPa": -15.1, "gap_slope_with_log_volume_eV": 0.47, "least_direct_gap_slope_with_log_volume_eV": -0.39, "hydrostatic_bulk_modulus_GPa": 31.1}, "ground_state": {"method": "r²SCAN+rVV10", "program": "dft", "energy_above_hull_meV_per_atom": 53, "band_gap_eV": 0.67, "magnetic_order": "none"}, "notes_on_the_results": {"notes": ["With 2% less and more volume (steps of 0.02 in ln V), and the shape and atoms relaxed, the pressure changes by +0.65 and −0.59 GPa, which is a bulk modulus of 31.1 GPa. Each 1% of volume changes a by 0.41%, b by 0.32% and c by 0.27%.", "The r²SCAN+rVV10 gap changes by −9 meV when squeezed and by +10 meV when stretched, so dE/d ln V is 0.47 eV and dE/dP is −15.1 meV per GPa.", "The least direct gap changes by +10 meV when squeezed and by −6 meV when stretched, so its dE/d ln V is −0.39 eV and its dE/dP is 12.6 meV per GPa.", "A slope of under 1 eV in the volume is within the method's error, so even its sign is unsure.", "The remaining notes are on the crystal's structure and ground state.", "The crystal lies 53 meV per atom above another structure of this formula, a measured one (COD 7221478) in space group P-42_1m.", "At its size, the gap in r²SCAN+rVV10 is typically 20 to 40% too narrow, by our tests, and can be under half the real one."]}, "run_times": {"this_property": ["r²SCAN+rVV10 relaxation in a fixed cell, 8 runs (16 atoms, 90 k-points): from 26 s (1 step) to 94 s (5 steps) on 16 vCPUs (Intel Xeon), summing to 7.5 min.", "r²SCAN+rVV10 single point with band energies, 3 runs (16 atoms, 54 k-points, bands at 56 k-points): 38 to 55 s each on 16 vCPUs (Intel Xeon), summing to 2.2 min.", "Together these used 2.6 vCPU-hours."]}}